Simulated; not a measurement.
{"formula": "NaHoGeO4", "space_group": "Pnma", "property": "large polarons", "method": {"name": "r²SCAN, by Fröhlich's model and Feynman's solution of it, from the band masses, the Born charges and the vibrations at Γ", "program": "our DFT code", "known_error": "In our tests on six simple semiconductors and halides, the electrons' coupling lay within 20% of the value that follows from measurements in five (listed by Devreese, arXiv:cond-mat/0004497) and was half of it in CuCl (whose measured phonon we took from memory), and holes, edges of d or f bands and compounds of Pb, Bi or Po weren't tested; none of those tests used our PAW files with 4f in the core."}, "notes": ["With 4f held in the core, the band edges are those of the other electrons, and the real crystal may have a 4f level between them.", "Masses are in electron masses, at the polar phonons' energy from each band edge, and α is the Fröhlich coupling. The model leaves out short-range forces, which can trap a carrier whatever its α.", "Here k is in the reciprocal vectors of the cell that is given.", "The remaining notes are on the crystal's structure and ground state.", "Ho is calculated as trivalent, with its 4f electrons held in the core, so their moment and levels are left out. Its PAW file is pslibrary's, regenerated with an added f projector that was set by agreement with VASP.", "The gap in r²SCAN is usually too narrow, but the 4f levels that are left out, above all Pr's and Tb's, can really lie inside a wide gap, and make the real one narrower still."], "values": {"electron_frohlich_coupling": 2.04, "electron_polaron_binding_meV": 132, "electron_polaron_mass_m_e": 0.64, "hole_frohlich_coupling": 6.25, "hole_polaron_binding_meV": null, "hole_polaron_mass_m_e": null, "mean_longitudinal_polar_phonon_meV": 63}, "structure": {"cell": {"a": 11.363, "b": 6.406, "c": 5.252}, "sites": [["Na", "4a", 0, 0, 0], ["Ho", "4c", 0.2229, 0.25, 0.4959], ["Ge", "4c", 0.403, 0.25, 0.0552], ["O", "4c", 0.046, 0.25, 0.3247], ["O", "4c", 0.3897, 0.25, 0.7276], ["O", "8d", 0.1738, 0.5416, 0.7089]], "relaxed_in": "r²SCAN", "starting_structure": "a measured one from the Crystallography Open Database"}, "ground_state": {"method": "r²SCAN", "program": "our DFT code", "energy_above_hull_meV_per_atom": 0, "magnetic_order_without_4f_moments": "none"}, "notes_on_the_results": {"notes": ["ε∞ is 3.08 and ε₀ is 8.32, and 1/ε∞ − 1/ε₀, as a mean over directions, is 0.204. The longitudinal polar modes that screen most lie between 32 and 104 meV. One mean stands for them only roughly.", "Electrons, at Γ: the conductivity mass is 0.44, and α uses ⟨√m⟩² = 0.44. Summed over the polar modes, α is 2.04, and with a mean phonon of 63 meV the length √(ħ/2mω) is 11.8 Å. The polaron is bound by 132 meV, and its mass is 0.64.", "Holes, at the zone-boundary point k = (0.5, 0, 0.5): the conductivity mass is 3.2, and α uses ⟨√m⟩² = 4.2, over 2 bands. Summed over the polar modes, α is 6.25, and with a mean phonon of 63 meV the length √(ħ/2mω) is 3.8 Å. The polaron is bound by 446 meV, and its mass is 180. With the band's anisotropy, the coupling is taken to add to the polaron's mass as α = 8.84 would in a round band. The bands' mixing, which is left out, would make the polaron heavier. By direction and band, the masses run from about 1.4 to 21 or more, so one mass stands for them only roughly. The polaron's binding and mass count as no value, since so strongly coupled a carrier may well trap itself and hop, which a large polaron's model doesn't describe."]}, "run_times": {"this_property": ["Our DFT code, r²SCAN DFPT Γ-point phonons, permittivity and Born charges with their ground state (28 atoms, 24 k-points, 96-point k-mesh for the field's response in a reduced basis): 13 min on 16 vCPUs (Intel Xeon).", "Our DFT code, r²SCAN single point with band energies, 2 runs (28 atoms, 24 k-points, bands at 56 k-points): 11 to 16 s each on 16 vCPUs.", "Together these used 3.5 vCPU-hours."]}}